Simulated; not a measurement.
{"formula": "Rb2TeSe4", "space_group": "C2/m", "property": "Seebeck coefficient against doping and temperature", "of": {"carriers": "holes"}, "method": {"name": "Boltzmann equation at a constant relaxation time, on r²SCAN's bands with spin–orbit coupling and without rVV10", "program": "The DFT code and BoltzTraP2 26.3.1", "known_error": "In our only tests with gaps over 1 eV in r²SCAN, on three oxides and TiCoSb, whose gaps reach 2.2 eV, it fell short of all 14 measured coefficients, typically by a third."}, "notes": ["BoltzTraP2 interpolated the bands from 554 k-points that symmetry leaves distinct, and misses further points near the edges by about 1 meV.", "Each mass is that of one parabolic band with as many holes and the same conductivity or Seebeck coefficient. Those are of the holes alone, and count the undoped crystal's own among them.", "The values without an axis are for grains of all orientations side by side. In so low a symmetry the axes are the conductivity's principal ones, which are found anew at each doping and temperature.", "While one sign of carrier conducts, the coefficient depends on how the relaxation time changes with energy, and not on its length. The second set of values has scattering in proportion to the density of states, which in doped crystals missed measurements by more, nearly always falling short, and sometimes had the wrong sign.", "The highest power factor is sought among the dopings of 10¹⁷ to 10²¹ per cm³ that give the coefficient the carriers' own sign, and leave the Fermi level within 0.5 eV of the gap.", "Doping only moves the Fermi level in the static crystal's bands, which is crude at 10²¹ per cm³. Phonon drag and polarons are left out, and whether the crystal can be so doped or so heated isn't calculated.", "The remaining notes are on the crystal's structure and ground state.", "Without spin–orbit coupling, a narrow gap in r²SCAN+rVV10 of a compound of Sb, Te, Hg or Tl can be too wide as well as too narrow."], "caution": "Some of these results are doubtful; see the notes after them.", "structure": {"cell": {"a": 10.995, "b": 8.561, "c": 5.283, "beta": 116.24}, "sites": [["Rb", "4i", 0.3235, 0, 0.6662], ["Te", "2a", 0, 0, 0], ["Se", "8j", 0.0849, 0.2373, 0.7381]], "relaxed_in": "r²SCAN+rVV10", "starting_structure": "a calculated one from the Materials Project"}, "values": {"net_doping_per_cm3": [1e+18, 1e+19, 1e+20, 1e+21], "seebeck_coefficient_microvolt_per_K": {"300 K": [577, 384, 214, 81], "600 K": [700, 502, 308, 130], "900 K": [552, 546, 351, 159]}, "seebeck_coefficient_with_scattering_by_density_of_states_microvolt_per_K": {"300 K": [427, 235, 86, 22], "600 K": [580, 383, 197, 66], "900 K": [349, 458, 269, 104]}, "seebeck_coefficient_by_axis_microvolt_per_K": {"best conducting": {"300 K": [559, 367, 204, 85], "600 K": [694, 496, 303, 138], "900 K": [514, 556, 361, 169]}, "second": {"300 K": [596, 402, 226, 84], "600 K": [711, 513, 318, 126], "900 K": [714, 541, 344, 151]}, "third": {"300 K": [586, 391, 211, 64], "600 K": [688, 490, 295, 116], "900 K": [306, 528, 340, 150]}}, "conductivity_over_relaxation_time_1e18_per_ohm_m_s": {"300 K": [0.037, 0.37, 3.4, 25], "600 K": [0.026, 0.26, 2.5, 20], "900 K": [0.023, 0.2, 1.9, 16]}, "conductivity_over_relaxation_time_by_axis_1e18_per_ohm_m_s": {"best conducting": {"300 K": [0.052, 0.51, 4.4, 32], "600 K": [0.033, 0.33, 3.2, 27], "900 K": [0.031, 0.26, 2.6, 22]}, "second": {"300 K": [0.042, 0.41, 4.0, 31], "600 K": [0.033, 0.32, 3.2, 25], "900 K": [0.026, 0.25, 2.4, 20]}, "third": {"300 K": [0.017, 0.17, 1.7, 11], "600 K": [0.012, 0.12, 1.1, 8.3], "900 K": [0.013, 0.084, 0.81, 6.6]}}, "undoped_seebeck_coefficient_microvolt_per_K": {"600 K": -305, "900 K": -294}, "undoped_seebeck_coefficient_with_scattering_by_density_of_states_microvolt_per_K": {"600 K": -529, "900 K": -465}, "undoped_seebeck_coefficient_by_axis_microvolt_per_K": {"best conducting": {"600 K": -785, "900 K": -598}, "second": {"600 K": 839, "900 K": 567}, "third": {"600 K": 372, "900 K": 240}}, "undoped_conductivity_over_relaxation_time_1e18_per_ohm_m_s": {"600 K": 0.00022, "900 K": 0.016}, "undoped_conductivity_over_relaxation_time_by_axis_1e18_per_ohm_m_s": {"best conducting": {"600 K": 0.00043, "900 K": 0.034}, "second": {"600 K": 0.00012, "900 K": 0.0075}, "third": {"600 K": 0.00011, "900 K": 0.007}}, "undoped_carriers_of_each_sign_per_cm3": {"600 K": 3000000000000000.0, "900 K": 2.5e+17}, "fermi_level_below_the_valence_band_top_eV": {"300 K": [-0.09, -0.03, 0.04, 0.15], "600 K": [-0.27, -0.15, -0.03, 0.12], "900 K": [-0.48, -0.3, -0.12, 0.08]}, "conductivity_mass_in_electron_masses": {"300 K": [0.76, 0.77, 0.83, 1.1], "600 K": [1.1, 1.1, 1.1, 1.4], "900 K": [1.4, 1.4, 1.5, 1.7]}, "seebeck_mass_in_electron_masses": {"300 K": [1.9, 2.0, 2.3, 2.8], "600 K": [2.5, 2.5, 2.5, 2.5], "900 K": [2.4, 2.4, 2.4, 2.2]}, "highest_power_factor_over_relaxation_time_1e10_W_per_m_K2_s": {"300 K": 20, "600 K": 37, "900 K": 43}, "doping_at_that_power_factor_per_cm3": {"300 K": 4e+20, "600 K": 6e+20, "900 K": 7e+20}, "seebeck_coefficient_at_that_power_factor_microvolt_per_K": {"300 K": 129, "600 K": 173, "900 K": 187}, "gap_of_these_bands_eV": 1.13}, "ground_state": {"method": "r²SCAN+rVV10", "program": "dft", "energy_above_hull_meV_per_atom": 0, "magnetic_order": "none"}, "notes_on_the_results": {"notes": ["The undoped crystal's own electrons and holes change the coefficient by 10 μV/K or more up to 10¹⁸ per cm³ at 900 K, and the second set's often at heavier doping and lower temperature too. Those values hang on the gap, and on giving electrons and holes the same relaxation time. r²SCAN usually makes a gap too narrow. HSE06 gives these bands a gap of 1.62 eV.", "The bands have a gap of 1.13 eV, against a gap of 1.16 eV without spin–orbit coupling.", "Within 0.3 eV of their top, the valence bands have maxima at Γ (one valley) and at a point near k = (0.58, 0.48, −0.32) (4 valleys, 0.04 eV lower). Here k is in the reciprocal axes of the conventional cell. Valleys with a barrier of under 15 meV between them count as one.", "The undoped values hang on the gap, and the coefficient above all on the assumption that electrons and holes have the same relaxation time. At 600 K they hold only for a perfect crystal, since a real one's defects can outnumber so few carriers. At 600 K the coefficient can be tens of μV/K off, since the sums count no state over 18 kT from the Fermi level. At 300 K the gap is too wide for the sums to give them."]}, "run_times": {"this_property": ["r²SCAN single point, 2 runs (7 atoms): 6 s (45 k-points) and 8 s (180 k-points) on 4 vCPUs (AMD EPYC 9R45).", "r²SCAN single point with band energies, 2 runs (7 atoms, 45 k-points): 7 s (bands at 79 k-points) and 9 s (bands at 32 k-points) on 4 vCPUs (AMD EPYC).", "r²SCAN+SOC single point with band energies, 3 runs (7 atoms, 45 k-points): from 14 s (bands at 56 k-points) to 40 s (bands at 270 k-points) on 16 vCPUs (AMD EPYC), summing to 88 s.", "BoltzTraP2, band interpolation and Boltzmann transport (7 atoms, 7 bands, 554 irreducible k-points): 6 s on 4 vCPUs (AMD EPYC).", "BoltzTraP2, band interpolation and search for valleys (7 atoms, 7 bands, 554 irreducible k-points): 3 s on 4 vCPUs (AMD EPYC).", "Together these used 26 vCPU-minutes."]}}